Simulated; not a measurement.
{"formula": "Ca3Mg2Ni7", "space_group": "R-3m", "property": "Bader charges", "method": {"name": "r²SCAN, with Bader's analysis of the density", "program": "our DFT code", "known_error": "In our tests on over 100 crystals, our DFT code's and VASP's mean charges of an element differed by 0.01 e in the median, and by about 0.3 e at most, in perchlorates, where our DFT code's match a calculation with all the electrons."}, "notes": ["Sites are numbered by element in the order of the structure's list, and are given only where an element's atoms differ by 0.05 e or more.", "A Bader charge is not an oxidation state: in a salt it's usually smaller, and in an alloy it also counts how the atoms share the space.", "Our own script averages the atoms' charges, and gives any maximum of the density on a bond between two like atoms of a non-metal or metalloid to those atoms.", "Electrons between the atoms, as in an electride, count as an atom's unless the density has a maximum there."], "values": {"mean_charges_e": {"Ca": 1.27, "Mg": 1.45, "Ni": -0.96}, "charges_of_unlike_sites_e": {"Ni1": -0.57, "Ni2": -1.03}, "mean_basin_volumes_Å3": {"Ca": 13.3, "Mg": 6.2, "Ni": 19.4}}, "structure": {"cell": {"a": 5.194, "c": 24.132}, "sites": [["Ca", "3a", 0, 0, 0], ["Ca", "6c", 0, 0, 0.1394], ["Mg", "6c", 0, 0, 0.3332], ["Ni", "3b", 0, 0, 0.5], ["Ni", "18h", 0.1652, 0.8348, 0.4195]], "relaxed_in": "r²SCAN", "starting_structure": "a calculated one from the Alexandria database"}, "ground_state": {"method": "r²SCAN", "program": "our DFT code", "energy_above_hull_meV_per_atom": 68, "magnetic_order": "none"}, "run_times": {"this_property": ["Our DFT code, r²SCAN single point with Bader charges (12 atoms, 500 k-points): 50 s on 4 vCPUs (Intel Xeon)."]}}